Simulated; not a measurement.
{"formula": "PbTe3", "space_group": "I4/mmm", "property": "orbital make-up of the electronic states", "method": {"name": "r²SCAN+rVV10, with Löwdin's projections of the states", "program": "our DFT code", "known_error": "In our tests on 61 crystals, our DFT code and VASP agreed within 0.05 eV on a centre and 1 point on a share nine times in ten, but another choice of orbitals often changes a share by 10 to 60% of itself, and typically moves a centre by 0.1 eV, or by 0.3 for an early metal's d and 0.7 for a metal's p."}, "notes": ["Our DFT code projects the states on free atoms' orbitals, made orthogonal by Löwdin's method, and our own script averages over energy, so counts and shares are approximate.", "A shell's centre is the mean energy of the middle 80% of its filled states, over all its element's atoms, and its marks are the means around their 10% and 90% points. Its count includes its share of the bonds, so a formally empty shell has one too.", "Energies are from the Fermi level, and states are counted down to −17 eV. A shell may have gaps between its marks, so its centre is a mean and needn't be a level. Weight in a distant band can pull a mark far out, and the centre too.", "Densities of states are of both spins, and are converged to about 5%, except beside narrow peaks and in dips. Those at the Fermi level are averaged over about 0.1 eV, so beside a steep edge they take in its tail.", "The rest of the states lies in shells that aren't named, such as most elements' outer s, or in no orbital, as between the atoms.", "These states are calculated without spin–orbit coupling, which would split Pb 6p and Te 5p."], "caution": "The crystal's structure or ground state is in some doubt; see the notes after the results.", "structure": {"cell": {"a": 4.538, "c": 12.789}, "sites": [["Pb", "2a", 0, 0, 0], ["Te", "2b", 0, 0, 0.5], ["Te", "4e", 0, 0, 0.2491]], "relaxed_in": "r²SCAN+rVV10", "starting_structure": "a calculated one from the Alexandria database"}, "values": {"filled_shells": {"Pb 6s": {"electrons_per_atom": 1.9, "centre_eV": -7.99, "lower_mark_eV": -10.7, "upper_mark_eV": -2.6}, "Pb 6p": {"electrons_per_atom": 1.9, "centre_eV": null, "lower_mark_eV": null, "upper_mark_eV": -0.8}, "Te 5s": {"electrons_per_atom": 1.9, "centre_eV": -11.39, "lower_mark_eV": -13.0, "upper_mark_eV": -7.1}, "Te 5p": {"electrons_per_atom": 4.1, "centre_eV": -3.02, "lower_mark_eV": -6.1, "upper_mark_eV": -0.8}}, "states_at_the_fermi_level_per_eV_per_atom": 0.4, "mean_states_per_eV_per_atom_in_ranges_from_the_fermi_level": {"−1.5 to 0 eV": 0.52, "−0.3 to 0 eV": 0.44, "0 to 0.3 eV": 0.39, "0 to 1.5 eV": 0.47}, "shares_at_the_fermi_level_percent": {"Te 5p": 78, "Pb 6p": 13, "Te 5s": 5, "Pb 6s": 2, "the rest": 3}, "states_at_the_fermi_level_per_eV_per_atom_of_its_element": {"Pb 6s": 0.028, "Pb 6p": 0.21, "Te 5s": 0.025, "Te 5p": 0.42}}, "ground_state": {"method": "r²SCAN+rVV10", "program": "our DFT code", "energy_above_hull_meV_per_atom": 101, "magnetic_order": "none"}, "notes_on_the_results": {"notes": ["Part of Pb 6p lies far down, among the s bands, which pull its lower mark down to −11.1 eV, and can pull its centre too, which comes out at −3.69 eV, so neither is given as a value.", "Within 1.5 eV of the Fermi level the density of states, per eV and atom and averaged over about 0.1 eV, is highest (0.77) at −0.65 eV. Within 1.5 eV of the Fermi level it is lowest (0.35) at −1.00 eV.", "The remaining notes are on the crystal's structure and ground state.", "The crystal's relaxation began in space group Immm with 4 atoms in the primitive cell, and ended within 0.03 Å of the higher symmetry of space group I4/mmm.", "Another structure of this formula, one from Alexandria in space group P4/mmm, lies 38 meV per atom below the crystal."]}, "run_times": {"this_property": ["Our DFT code, r²SCAN+rVV10 single point with density of states (4 atoms, 8×8×8 k-mesh, 15×15×15 k-mesh for the density of states): 9 s on 16 vCPUs (AMD EPYC)."]}}